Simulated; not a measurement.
{"formula": "Sc2Ni9In", "space_group": "R-3m", "property": "electric field gradients and quadrupole couplings", "method": {"name": "r²SCAN", "program": "our DFT code", "known_error": "In our tests on 74 crystals, none a known magnet or with a U, 83 quadrupole couplings lay typically 10% from the measured ones, but small ones can be far off, and in four salts with nearly degenerate d orbitals Fe's Mössbauer splittings were mostly 1.6 to 3 times too large."}, "notes": ["The gradients are for atoms at rest. Vzz is the tensor's principal value of largest size. A coupling is the size of eQVzz/h, for the isotope's tabulated quadrupole moment Q (Stone, IAEA, INDC(NDS)-0833, 2021). A site's number counts its element's sites in the structure's order.", "Spin–orbit coupling is left out, which can move the gradients at and beside In. In our tests it moved some heavy elements' by next to nothing, and Bi's in Bi₂Se₃ by over half.", "The gradients are those of the magnetic state, whose order, uneven filling of the orbitals or slight distortion can give a site a gradient or an asymmetry that the structure's symmetry forbids. Where it makes a site's atoms differ, the largest is given. An NQR line leaves out the hyperfine field of that order, which would split it."], "caution": "Some of these results are doubtful; see the notes after them.", "structure": {"cell": {"a": 4.771, "c": 23.611}, "sites": [["Sc", "6c", 0, 0, 0.362], ["Ni", "3a", 0, 0, 0], ["Ni", "6c", 0, 0, 0.1664], ["Ni", "18h", 0.1649, 0.8351, 0.749], ["In", "3b", 0, 0, 0.5]], "relaxed_in": "r²SCAN", "starting_structure": "a calculated one from the Alexandria database"}, "values": {"sites": {"Sc": {"Vzz_1e21_V_per_m2": 1.22, "asymmetry": 0.0, "isotope": "45Sc", "quadrupole_coupling_size_MHz": 6.47, "highest_NQR_line_MHz": 1.39}, "Ni1": {"Vzz_1e21_V_per_m2": -2.46, "asymmetry": 0.0, "isotope": "61Ni", "quadrupole_coupling_size_MHz": 9.65, "highest_NQR_line_MHz": 4.83}, "Ni2": {"Vzz_1e21_V_per_m2": 0.71, "asymmetry": 0.0, "isotope": "61Ni", "quadrupole_coupling_size_MHz": 2.78, "highest_NQR_line_MHz": 1.39}, "Ni3": {"Vzz_1e21_V_per_m2": -3.55, "asymmetry": 0.5, "isotope": "61Ni", "quadrupole_coupling_size_MHz": 13.9, "highest_NQR_line_MHz": 7.22}, "In": {"Vzz_1e21_V_per_m2": 10.7, "asymmetry": 0.0, "Vzz_axis": "along c", "isotope": "115In", "quadrupole_coupling_size_MHz": 200, "highest_NQR_line_MHz": 33.4}}}, "ground_state": {"method": "r²SCAN", "program": "our DFT code", "energy_above_hull_meV_per_atom": 68, "magnetic_order": "ferromagnetic"}, "notes_on_the_results": {"notes": ["By Löwdin's projections, In's p orbital along the axis of Vzz holds 0.81 electrons, and the two across it 0.88 each on average. These counts move charge from anions to cations, so they compare only between sites with like neighbours, and to about 0.03 electron. In our tests an imbalance of under 0.2 electron followed the gradient poorly.", "The gradient at Ni1, Ni2 and Ni3 is less sure than the known error says. In our repeats of gradients over 0.3 × 10²¹ V/m² that passed our other checks, our DFT code's and VASP's sizes differed by over a quarter at 17 of 48 sites of Ni and 12 of 44 of Ir, against 4% of all others.", "At Sc, Ni1, Ni2 and Ni3, a coarser mesh of k-points may change the gradient by up to a quarter, or by 0.04 × 10²¹ V/m² where it is small.", "The remaining notes are on the crystal's structure and ground state.", "DFT often gives a metal weak moments that the real one lacks, so this one's may not be real."]}, "run_times": {"this_property": ["Our DFT code, r²SCAN single point with electric field gradients, 2 runs (12 atoms, spin-polarised): 49 s (784 k-points) and 65 s (1,323 k-points) on 16 vCPUs (Intel Xeon).", "Our DFT code, r²SCAN single point (12 atoms, 784 k-points, spin-polarised): 74 s on 16 vCPUs (Intel Xeon).", "Together these used 50 vCPU-minutes."]}}